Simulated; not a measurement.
{"step": "SiBr3N(CH3)2* → N(CH3)2* + SiBr3*", "face": "tetragonal MoSi₂(110)", "about": "Part of a network of reactions for the thermal atomic layer deposition of MoSi2 on itself. The slab was cut from the crystal at rev-vdW-DF2's lattice (a = 3.215, c = 7.867 Å), and is 6.8 Å thick, with its lowest 50% of atoms held and Mo and Si outermost. In rev-vdW-DF2 its surface energy is 8% above that of the lowest face that was tried, (112), at chemical potentials midway between those of the film's equilibria with its two neighbouring solids. In rev-vdW-DF2's tests of this slab with Cl, CO and an adatom, a finer k-mesh than the energies' moved an energy of adsorption by up to 0.005 eV (0.2%), a wider cell (where the site was the same) by 0.007 eV (0.3%), and more held layers by 0.04 eV (2.1%), where the percentages are of those energies' mean size. The film is taken to be this form of the crystal, though it may grow in another, or be amorphous.", "method": "Plane-wave PAW DFT in our DFT code. rev-vdW-DF2 made the structures and vibrations, from starts that learned potentials proposed, and r²SCAN+rVV10, optB88-vdW and RPBE are single points on those structures. optB88-vdW is close kin to rev-vdW-DF2, so their agreement shows little, and RPBE has no dispersion, so it binds large fragments too weakly. A star marks what is adsorbed. Each fragment is alone in its cell on a clean face, where a film that grows is crowded and rough. Energies are electronic, with no zero-point energy unless they say so. The slab is Mo28Si56, with its lowest 42 atoms held, in a cell of 1.25 nm² by 25 Å, with a dipole correction. Its k-mesh is 2×2 shifted for structures and 3×3 for energies, which are extrapolated from a Gaussian smearing of 0.2 eV. Each energy had a search for lower electronic states. rev-vdW-DF2's also tested for a magnet, and the other methods have spin only where it found one. Wavenumbers are with the slab held still, so by the reduced mass the stretch of a bond to one of its atoms is too low, by up to about half where that atom is much the lighter. Reactants and products are each at their lowest found, and apart, from runs that aren't among those timed here. For a metal complex that any cycle doses, a whole silane, H2, O2, O3 and N2O, that is only among the forms in which it lands from the gas. Free molecules and solids were relaxed in rev-vdW-DF2 too, in cells and meshes of their own, and each method has one cutoff for them and the slab. Atoms count as bonded within 1.22 times the sum of their covalent radii plus 0.1 Å, and hollows of different stacking aren't told apart.", "search": "The learned potential PET-MAD began 36 scans and 80 guesses with the bonds half made, and refined the lowest. Another learned potential climbed from 32 copies of the lowest tops. DFT tried 1 of the lowest paths, and a lower one may exist. Moves between sites and conformers are taken to be faster than the step. One calculator jumped between all these structures, which is the likely cause of any warning on its trajectory's energy.", "known_errors": ["Against 15 barriers of small molecules on Ru, Rh, Ir and NiAl, derived from measurements (three are those of functionals that match molecular beams, one of them RPBE), the mean absolute error was 0.41 eV (46% of the mean size) in rev-vdW-DF2, 0.50 (55%) in r²SCAN+rVV10, 0.35 (39%) in optB88-vdW and 0.16 (18%) in RPBE. On average rev-vdW-DF2 put the 7 from the gas 0.56 eV (77%) too low, the 5 splittings on the surface 0.29 eV (31%) too low and the 3 recombinations 0.28 eV (22%) too high. In rev-vdW-DF2, 29 differences between them of over 0.2 eV (0.87 on average) were 58% off, and 86% had the right sign. So rev-vdW-DF2 missed our pass mark (0.2 eV and 25%, with differences under 50% off and 85% right in sign). RPBE met it. Trends between faces are barely tested. No measured case had a halogen, a precursor or a large ligand, or was on Mo or a silicide.", "A random 162 steps were searched again on PET-MAD alone, about three times as hard and from another seed. In rev-vdW-DF2 its top was over 0.1 eV lower (about 14% of a typical barrier) in 24, and that much higher in 11. Only 10 of the lower ones were converged saddles that lead to the products, and those were at most 0.5 eV lower.", "As a test of the program alone, VASP made r²SCAN+rVV10 single points on the same structures for 1099 steps of smaller fragments without spin. Its barriers differed from our DFT code's by a mean 0.004 eV (0.6% of their mean size), and by at most 0.03."], "outcome": "On the lowest proposed path DFT couldn't converge this step's saddle, so the barrier is only an estimate, which may be too high or too low. The top is no stationary point: DFT relaxed it with its reacting coordinates held where PET-MAD's path was highest, and with springs on any other bond within the adsorbate that was about to part. ", "reaction_energy_eV": {"rev-vdW-DF2": -0.19, "r²SCAN+rVV10": -0.08, "optB88-vdW": -0.11, "RPBE": -0.12, "range": "0.11 eV, 88% of their mean size (0.11 eV without RPBE)", "signs": "agree"}, "in_rev-vdW-DF2": {"apart": {"SiBr3N(CH3)2*": "Si to 1 Si; Br to 1 Mo (×3)", "SiBr3*": "Br to 1 Mo (×2); Si to 1 Mo and 1 Si", "N(CH3)2*": "N to 1 Mo"}, "at_the_top": {"bonds_to_the_slab_Å": {"N5–Mo(s)": [2.04], "Si10–Si(s)": [2.64], "Br12–Mo(s)": [2.74], "Br13–Mo(s)": [2.74]}, "own_bonds_Å": {"C1–N5": 1.46, "N5–C6": 1.47, "Si10–Br11": 2.32, "Si10–Br12": 2.42, "Si10–Br13": 2.42}, "bader_charge_e": -0.8, "bader_charges_e": {"C1": 0.31, "N5": -1.01, "C6": 0.31, "Si10": 1.19, "Br11": -0.6, "Br12": -0.53, "Br13": -0.53}, "work_function_eV": {"clean": 4.45, "with_it": 4.6}, "d_band_centre_of_the_bonded_atoms_when_clean_eV": -0.11, "largest_move_of_a_slab_atom_Å": 0.21, "wavenumbers_cm-1": "109i 70i 23 40 41 46 73 75 84 99 104 112 127 133 261 284 302 304 332 340 578 903 1013 1032 1073 1113 1162 1376 1392 1410 1411 1425 1444 2866 2871 2918 2933 2976 2985"}}, "run_times": ["a search for a fragment's poses with the learned potential PET-MAD (97 atoms): 1,099 s on 16 vCPUs (AMD EPYC).", "a search for a step's saddles with the learned potential PET-MAD (97 atoms): 2,814 s on 16 vCPUs (Intel Xeon).", "rev-vdW-DF2 search for a saddle and its ends in our DFT code, with the learned potential PET-MAD choosing the steps, 2 runs (97 atoms): 1,573 to 6,111 s each on 16 vCPUs (Intel Xeon).", "rev-vdW-DF2 relaxation of a slab in our DFT code (84 atoms): 23 s on 16 vCPUs (AMD EPYC).", "rev-vdW-DF2 single point on a slab in our DFT code, with a search for lower electronic states, 3 runs (84 to 97 atoms): 23 to 508 s each on 16 vCPUs (AMD EPYC, Intel Xeon).", "r²SCAN+rVV10 single point on a slab in our DFT code, with a search for lower electronic states, 2 runs (84 to 97 atoms): 89 to 348 s each on 16 vCPUs (AMD EPYC, Intel Xeon).", "optB88-vdW single point on a slab in our DFT code, with a search for lower electronic states, 2 runs (84 to 97 atoms): 34 to 53 s each on 16 vCPUs (AMD EPYC).", "RPBE single point on a slab in our DFT code, with a search for lower electronic states, 2 runs (84 to 97 atoms): 37 to 71 s each on 16 vCPUs (AMD EPYC, Intel Xeon).", "searches for saddles and their ends with a learned potential, and not DFT (97 atoms): 16 s on one shared H100.", "rev-vdW-DF2 force constants of an adsorbate by finite differences in our DFT code, 3 runs (97 atoms): 709 to 1,196 s each on 16 vCPUs (Intel Xeon)."]}